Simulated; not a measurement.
{"property": "XPS core-level shifts at a defect", "host": "crystalline InGaZnO₄, with Ga and Zn ordered in rows", "formula": "InGaZnO4", "space_group": "P2/m", "defect": "Li on a site of Zn next to an interstitial H", "symbol": "Li_Zn–H_i(0)", "charge": 0, "series": ["Core-level shifts of Li in crystalline InGaZnO₄, with Ga and Zn ordered in rows", "Core-level shifts of the host's atoms around a guest on a site of Zn next to an interstitial H in crystalline InGaZnO₄, with Ga and Zn ordered in rows"], "method": "Every value is calculated by DFT, and not measured, in the plane-wave PAW program VASP 6.6.1. The cell has 168 sites, on a lattice from r²SCAN in our DFT code, with one mean-value k-point, a cutoff of 410 eV, a finer grid for the density than usual and the PAW files Ga_d_GW, H, In_d, Li_GW, O and Zn. The start is the lowest state of this charge in an earlier search of many sites, shapes and spins, in r²SCAN and HSE06. Its relaxation is in the meta-GGA r²SCAN, as a closed shell. That state's bonds, charges and core levels are used to choose at most three atoms, within 5.5 Å of the defect. On that structure, r²SCAN, the screened hybrid HSE06 and the GGA PBEsol give each one's binding energy as the difference of two total energies (ΔSCF), without and with a whole core hole. Its electron leaves the cell, the valence electrons relax, and the atoms and the other core electrons are held. The hole has no spin, and there is no spin–orbit coupling. Such an energy holds a constant of the PAW file, so only its shift is given, from a reference in the same supercell. Our own code aligns each cell with the perfect one by its far atoms' core levels, and takes out the potential of a charged defect's images, as Kumagai and Oba's point charges (Phys. Rev. B 89, 195205) in the crystal's calculated static permittivity. Bader charges are from critic2, with the smooth valence density summed in the whole density's basins, so they can differ from all-electron ones. The warm-ups start from neutral atoms' density, which in a charged cell draws a harmless warning from VASP's mixer (BRMIX).", "definitions": "A positive shift is to a higher binding energy. It's that between two peaks of one sample, with one Fermi level, in the limit of few defects. A defect that moves the Fermi level also moves all the peaks together, which isn't counted. A charged defect's own potential is counted, with no screening by free carriers or by a nearby defect of the other sign. The initial-state part is from the Kohn–Sham core level in the ground state, and the screening part is the rest, which is negative where the electrons screen the hole better than at the reference. The final state is the one that an SCF with a closed shell reached, and there are no satellites, widths or intensities. Few atoms lie beside a dilute defect, so a shift doesn't show that its peak could be seen. A small v is a vacancy.", "lab_check": "This method missed its lab check, whose mark was a mean miss of 25%. On 36 shifts of a host's atom with one or two known bonds changed, r²SCAN's mean miss was 0.63 eV, or 56% of the measured shifts' mean size (59% in HSE06 and 52% in PBEsol). Of the 34 that were measured at 0.3 eV or more, it gave 33 the right sign and 1 almost no shift, but it gave the smaller shift of Si–H in silicon the wrong sign. All are lines of O, C, Si, Ge or As, so no metal's line was checked, and none was measured at a lone defect in a bulk crystal. They are of the same bond at a surface, at an interface or in a film, where its strain, screening and charge differ. Our shift was too large in 13 of the 14 where our defect was charged (mostly O–H), and too small in 15 of the 22 where it was neutral. On 6 shifts between two forms of a guest, mostly in heavily doped or implanted samples, r²SCAN's mean miss was 2.55 eV (89%), with every sign right. Most of that miss is from two shifts in SiO₂ between forms of opposite charge, which it made about 2.5 times too large.", "known_error": "In our tests in r²SCAN, a cell about twice as large moved 35 shifts at 16 charged defects by a mean 0.02 eV (1.5% of their mean size) and at most 0.08, and 12 shifts at 6 neutral ones by a mean 0.04 eV (6%) and at most 0.15, at a deep defect in silicon. A cutoff of 600 eV with harder PAW files for the light elements moved 20 shifts by a mean 0.01 eV (0.7%). Like atoms' core levels in the perfect cells differ by up to 0.04 eV, and mostly by under 0.01, so a shift of under 0.1 eV means little. Searching 61 defects again, with three times the random moves, found a lower state at 7 of their 183 stable charges (4%).", "notes": ["H has no core level."], "lines": [{"line": "Li 1s", "atom": "Li2", "which": "the defect's own Li", "neighbours_in_r²SCAN": "1 H at 1.82 Å and 5 O at 1.89 to 2.19 Å", "Bader_charge_in_r²SCAN_e": 0.86, "against": "the line of Li_Zn(-1) in the same crystal", "shift_eV": {"r²SCAN": 0.77, "HSE06": 0.78, "PBEsol": 0.72}, "agreement_between_methods": "The three methods agree on the sign. They span 0.06 eV, or 8% of their mean size.", "parts_in_r²SCAN_eV": {"initial_state": 0.83, "screening": -0.06}, "alignment_and_images_included_in_r²SCAN_eV": 0.28, "reference_sites_in_r²SCAN": [{"neighbours": "5 O at 1.95 to 2.45 Å", "Bader_charge_e": 0.86}]}, {"line": "O 1s", "atom": "O3", "which": "an O that is bonded to H, and is on or near a site of its own, 1.0 Å from the nearest part of the defect", "neighbours_in_r²SCAN": "1 H at 1.00 Å, 1 Ga at 1.91 Å, 1 Zn at 2.03 Å and 1 Li at 2.08 Å", "Bader_charge_in_r²SCAN_e": -1.35, "against": "the line of O on the same kind of site in the perfect crystal", "shift_eV": {"r²SCAN": 1.36, "HSE06": 1.38, "PBEsol": 1.2}, "shift_from_the_mean_line_of_all_its_sites_eV": {"r²SCAN": 1.43, "HSE06": 1.44, "PBEsol": 1.3}, "agreement_between_methods": "The three methods agree on the sign. They span 0.18 eV, or 14% of their mean size.", "parts_in_r²SCAN_eV": {"initial_state": 0.75, "screening": 0.61}, "alignment_and_images_included_in_r²SCAN_eV": -0.04, "reference_sites_in_r²SCAN": [{"is_this_atom's": true, "share": 0.25, "neighbours": "2 Ga at 1.88 to 2.15 Å and 2 Zn at 1.97 to 1.98 Å", "Bader_charge_e": -1.3, "shift_from_the_mean_eV": 0.07}, {"share": 0.25, "neighbours": "2 Ga at 1.89 to 1.90 Å and 2 Zn at 1.99 to 2.34 Å", "Bader_charge_e": -1.3, "shift_from_the_mean_eV": 0.27}, {"share": 0.25, "neighbours": "1 Zn at 1.98 Å and 3 In at 2.15 to 2.17 Å", "Bader_charge_e": -1.28, "shift_from_the_mean_eV": -0.24}, {"share": 0.25, "neighbours": "1 Ga at 1.94 Å and 3 In at 2.21 to 2.23 Å", "Bader_charge_e": -1.3, "shift_from_the_mean_eV": -0.1}]}, {"line": "O 1s", "atom": "O6", "which": "of the O at and around the defect, the one with the largest negative initial-state shift, which is on or near a site of its own, 1.9 Å from the nearest part of the defect", "neighbours_in_r²SCAN": "2 Ga at 1.87 Å, 1 Li at 1.90 Å and 1 Zn at 2.29 Å", "Bader_charge_in_r²SCAN_e": -1.33, "against": "the line of O on the same kind of site in the perfect crystal", "shift_eV": {"r²SCAN": -0.45, "HSE06": -0.46, "PBEsol": -0.45}, "shift_from_the_mean_line_of_all_its_sites_eV": {"r²SCAN": -0.19, "HSE06": -0.19, "PBEsol": -0.18}, "agreement_between_methods": "The three methods agree on the sign. They span 0.01 eV, or 2% of their mean size.", "parts_in_r²SCAN_eV": {"initial_state": -0.57, "screening": 0.12}, "alignment_and_images_included_in_r²SCAN_eV": -0.04, "reference_sites_in_r²SCAN": [{"share": 0.25, "neighbours": "2 Ga at 1.88 to 2.15 Å and 2 Zn at 1.97 to 1.98 Å", "Bader_charge_e": -1.3, "shift_from_the_mean_eV": 0.07}, {"is_this_atom's": true, "share": 0.25, "neighbours": "2 Ga at 1.89 to 1.90 Å and 2 Zn at 1.99 to 2.34 Å", "Bader_charge_e": -1.3, "shift_from_the_mean_eV": 0.27}, {"share": 0.25, "neighbours": "1 Zn at 1.98 Å and 3 In at 2.15 to 2.17 Å", "Bader_charge_e": -1.28, "shift_from_the_mean_eV": -0.24}, {"share": 0.25, "neighbours": "1 Ga at 1.94 Å and 3 In at 2.21 to 2.23 Å", "Bader_charge_e": -1.3, "shift_from_the_mean_eV": -0.1}]}], "structure_in_r²SCAN": {"shape": "One H lies between the sites, with 1 O at 1.00 Å. One Li lies 0.34 Å from a 5-fold site of Zn, with 1 H at 1.82 Å and 5 O at 1.89 to 2.19 Å. Those two atoms are 1.82 Å apart.", "largest_force_eV_per_Å": 0.02, "triplet_above_the_closed_shell_at_this_structure_and_k_point_eV": 2.61, "nearest_and_most_shifted_atoms": {"columns": "atom, x, y and z (Å from the defect's middle), Bader charge (e), and initial-state shift (eV; Ga 2p, In 3d, Li 1s, O 1s and Zn 2p) from its own site in the perfect crystal, or for one of the defect's own atoms from its reference", "rows": ["H1 0.041 0.756 -0.508 +0.65 –", "Li2 -0.041 -0.756 0.508 +0.86 +0.83", "O3 0.049 1.312 0.326 -1.35 +0.75", "O4 -0.046 -0.444 -1.662 -1.30 -0.26", "O5 1.702 -1.471 0.693 -1.33 -0.52", "O6 -1.767 -1.553 0.542 -1.33 -0.57", "O7 0.037 -0.463 2.585 -1.31 -0.05", "Ga8 1.665 2.333 0.302 +1.94 +0.19", "In9 -0.030 1.385 -2.848 +1.92 +0.03", "Zn10 -1.706 2.322 0.234 +1.34 +0.16", "O11 1.660 2.349 -1.637 -1.31 -0.07", "O12 -1.694 2.310 -1.752 -1.28 -0.06", "Ga13 1.661 -1.456 2.759 +1.93 -0.11", "Zn14 -1.665 -1.484 2.826 +1.33 -0.08", "Zn15 1.612 -3.372 0.262 +1.32 -0.12", "Ga16 -1.712 -3.404 0.326 +1.92 -0.16", "Ga17 -0.001 1.350 2.963 +1.90 +0.20", "O18 1.521 2.270 2.407 -1.30 +0.35", "O19 -1.545 2.321 2.521 -1.30 +0.31", "O20 0.006 1.396 4.828 -1.31 +0.20"]}, "references": {"Li_Zn(-1)": "One Li lies on a 5-fold site of Zn, with 5 O at 1.95 to 2.45 Å."}, "primitive_cell_Å": ["6.6346 0.0248 0.0275", "-1.6479 2.8543 0.0000", "1.6985 0.9806 8.6074"], "supercell_matrix": [[-2, -3, 1], [0, 3, -1], [-1, -3, -1]], "nearest_image_Å": 13.2}, "run_times": ["r²SCAN relaxation in VASP, with core levels and a triplet's single point, 2 runs (168 to 169 atoms): 1,345 to 1,771 s each on 16 vCPUs (AMD EPYC, Intel Xeon).", "r²SCAN relaxation of the perfect cell in VASP, with core levels (168 atoms): 1,183 s on 16 vCPUs (AMD EPYC).", "r²SCAN single point in VASP, and its Bader charges in critic2, 3 runs (168 to 169 atoms): 660 to 2,211 s each on 16 vCPUs (AMD EPYC).", "r²SCAN single points without a core hole and with each, in VASP, from a semilocal warm-up, 3 runs (168 to 169 atoms): 2,516 to 4,838 s each on 16 vCPUs (AMD EPYC).", "HSE06 single point without a core hole, in VASP, from a semilocal warm-up, 3 runs (168 to 169 atoms): 2,766 to 5,277 s each on 16 vCPUs (AMD EPYC, Intel Xeon).", "HSE06 single point with a core hole, in VASP, from a semilocal warm-up, 8 runs (168 to 169 atoms): 2,546 to 4,663 s each on 16 vCPUs (AMD EPYC, Intel Xeon).", "PBEsol single points without a core hole and with each, in VASP, from a semilocal warm-up, 3 runs (168 to 169 atoms): 633 to 3,202 s each on 16 vCPUs (AMD EPYC, Intel Xeon).", "PBEsol single point without a core hole, in VASP, from a semilocal warm-up (168 atoms): 293 s on 16 vCPUs (AMD EPYC)."]}